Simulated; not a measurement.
{"formula": "Pd8AsS2", "space_group": "C2/m", "property": "orbital make-up of the electronic states", "method": {"name": "r²SCAN, with Löwdin's projections of the states", "program": "our DFT code", "known_error": "In our tests on 61 crystals, our DFT code and VASP agreed within 0.05 eV on a centre and 1 point on a share nine times in ten, but another choice of orbitals often changes a share by 10 to 60% of itself, and typically moves a centre by 0.1 eV, or by 0.3 for an early metal's d and 0.7 for a metal's p."}, "notes": ["Our DFT code projects the states on free atoms' orbitals, made orthogonal by Löwdin's method, and our own script averages over energy, so counts and shares are approximate.", "A shell's centre is the mean energy of the middle 80% of its filled states, over all its element's atoms, and its marks are the means around their 10% and 90% points. Its count includes its share of the bonds, so a formally empty shell has one too.", "Energies are from the Fermi level, and states are counted down to −12 eV, or −17 for As 4s, As 4p and S 3p. A shell may have gaps between its marks, so its centre is a mean and needn't be a level. Weight in a distant band can pull a mark far out, and the centre too.", "Densities of states are of both spins, and are converged to about 5%, except beside narrow peaks and in dips. Those at the Fermi level are averaged over about 0.1 eV, so beside a steep edge they take in its tail.", "The rest of the states lies in shells that aren't named, such as most elements' outer s, or in no orbital, as between the atoms. Most metals' empty p shells aren't projected on, so their neighbours' counts and shares take in part of that weight."], "structure": {"cell": {"a": 14.327, "b": 4.17, "c": 6.186, "beta": 114.98}, "sites": [["Pd", "4i", 0.089, 0, 0.4615], ["Pd", "4i", 0.1825, 0, 0.9955], ["Pd", "4i", 0.3122, 0, 0.6804], ["Pd", "4i", 0.4608, 0, 0.1763], ["As", "2a", 0, 0, 0], ["S", "4i", 0.3364, 0, 0.3349]], "relaxed_in": "r²SCAN", "starting_structure": "a calculated one from the Alexandria database"}, "values": {"filled_shells": {"Pd 4d": {"electrons_per_atom": 9.2, "centre_eV": -2.98, "lower_mark_eV": -5.4, "upper_mark_eV": -1.1}, "As 4s": {"electrons_per_atom": 1.6, "centre_eV": -12.18, "lower_mark_eV": -12.9, "upper_mark_eV": -4.1}, "As 4p": {"electrons_per_atom": 3.4, "centre_eV": -5.07, "lower_mark_eV": -6.8, "upper_mark_eV": -1.3}, "S 3p": {"electrons_per_atom": 4.3, "centre_eV": -5.94, "lower_mark_eV": -7.3, "upper_mark_eV": -1.2}}, "states_at_the_fermi_level_per_eV_per_atom": 0.57, "mean_states_per_eV_per_atom_in_ranges_from_the_fermi_level": {"−1.5 to 0 eV": 0.9, "−0.3 to 0 eV": 0.45, "0 to 0.3 eV": 0.56, "0 to 1.5 eV": 0.41}, "shares_at_the_fermi_level_percent": {"Pd 4d": 58, "S 3p": 18, "As 4p": 5, "As 4s": 4, "the rest": 15}, "states_at_the_fermi_level_per_eV_per_atom_of_its_element": {"Pd 4d": 0.45, "As 4s": 0.24, "As 4p": 0.34, "S 3p": 0.56}}, "ground_state": {"method": "r²SCAN", "program": "our DFT code", "energy_above_hull_meV_per_atom": 110, "magnetic_order": "none"}, "notes_on_the_results": {"notes": ["Within 1.5 eV of the Fermi level the density of states, per eV and atom and averaged over about 0.1 eV, is highest (1.87) at −1.15 eV. Within 1.5 eV of the Fermi level it is lowest (0.11) at the upper end of that range."]}, "run_times": {"this_property": ["Our DFT code, r²SCAN single point with density of states (11 atoms, 567 k-points, 3,468-point k-mesh for the density of states): 2.6 min on 16 vCPUs (Intel Xeon)."]}}